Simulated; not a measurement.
{"formula": "AgPO4", "space_group": "C2/c", "property": "refractive index and optical absorption", "method": {"name": "r²SCAN by independent particles, moved to HSE06's gap, without excitons, local fields, phonons or spin–orbit coupling", "program": "dft", "known_error": "In our tests on 54 crystals with direct gaps over 1.2 eV, it missed the refractive index measured below the gap by 3% on average, while Abbe numbers were about a quarter too high, and absorption near the edge was often only half the measured."}, "notes": ["Local fields, which are strong in a molecule or a molecular ion, would lower the index most along its bonds, and can halve the birefringence.", "The onsets share the error of HSE06's gap. In our one test on a compound with trivalent Cu, Ag or Au, the mixed-valent AgO, HSE06's gap was a few tenths of an eV narrower than the measured one, though it often overstates other metals' gaps between d levels.", "Coordinates of k are in the reciprocal axes of the conventional cell.", "The remaining notes are on the crystal's structure and ground state.", "In our tests on oxides and fluorides of Cu or Ag that is beyond divalent, the gap in r²SCAN was typically 45 to 65% narrower than HSE06's, which may itself be too wide."], "caution": "The crystal's structure or ground state is in some doubt; see the notes after the results.", "values": {"refractive_index_at_long_wavelengths": 2.22, "electronic_permittivity": 4.92, "refractive_index_at_589_nm": 2.52, "refractive_index_at_589_nm_by_polarisation": {"along b": 2.32, "at 39° from a": 2.48, "at 32° from c": 2.73}, "birefringence_at_long_wavelengths": 0.353, "birefringence_at_589_nm": 0.405, "abbe_number": null, "onset_of_direct_absorption_at_1_per_μm_eV": 2.49, "onset_above_band_gap_eV": 0.1, "onset_of_direct_absorption_at_10_per_μm_eV": 2.87, "direct_absorption_at_589_nm_per_μm": 0, "efficiency_of_an_ideal_solar_cell_0.5_μm_thick_by_direct_absorption_percent": 12.7}, "structure": {"cell": {"a": 7.785, "b": 5.652, "c": 7.56, "beta": 97.63}, "sites": [["Ag", "4c", 0.25, 0.25, 0], ["P", "4e", 0, 0.0847, 0.25], ["O", "8f", 0.0176, 0.2373, 0.0835], ["O", "8f", 0.1692, 0.0601, 0.782]], "relaxed_in": "r²SCAN", "starting_structure": "a calculated one from the Alexandria database"}, "ground_state": {"method": "r²SCAN", "program": "dft", "energy_above_hull_meV_per_atom": 47, "magnetic_order": "none"}, "notes_on_the_results": {"notes": ["Every transition is moved up by 1.14 eV, which makes the least direct gap 2.38 eV, as in HSE06. That is also its band gap.", "The transition across r²SCAN's least direct gap, at the zone-boundary point k = (1, 0, 0), is forbidden or nearly so: its Kane energy 2|p|²/m is under 0.01 eV. The first transition at that point whose mean Kane energy is 1 eV or more lies 1.05 eV higher.", "Some polarisation reaches 1 per μm at 2.42 eV, and at 2.57 eV all of them do, a spread of 0.15 eV. The first polarisation lies along b and the last at 16° from c, 90° apart.", "Up to 9 eV, the mean ε₂, smoothed, has peaks of 11 at 3.5 eV, 0.77 at 6.6 eV and 0.77 at 7.6 eV.", "The mean index rises by 0.4346 from 656 to 486 nm, for an Abbe number of 3.5, which doesn't count, since the crystal absorbs at or near those wavelengths.", "Sunlight (AM1.5G) offers 7.7 mA/cm² above the band gap of 2.38 eV, of which a film 500 nm thick on a mirror, with no reflection at its front, absorbs 6.6. With only the radiative loss of a perfect absorber with that gap, a film's efficiency would be 12.7%.", "In hindsight, the test on AgO probably shows no error of HSE06's.", "The remaining notes are on the crystal's structure and ground state.", "Learned potentials relaxed some other structures of this formula and put them higher, and DFT didn't calculate them, so one may still be lower."]}, "run_times": {"this_property": ["HSE06 single point with band energies (12 atoms, 108 k-points, bands at 5 k-points): 28 s on 16 vCPUs (AMD EPYC).", "r²SCAN single point with independent-particle optics, 2 runs (12 atoms, 100 k-points): 14 s (1 k-point for the optics, 16 empty bands) and 4.8 min (37 empty bands) on 4 vCPUs (AMD EPYC).", "Together these used 27 vCPU-minutes."]}}